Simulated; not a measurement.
{"formula": "Ba2Mg2Zn", "space_group": "C2/c", "property": "Bader charges", "method": {"name": "r²SCAN, with Bader's analysis of the density", "program": "our DFT code", "known_error": "In our tests on over 100 crystals, our DFT code's and VASP's mean charges of an element differed by 0.01 e in the median, and by about 0.3 e at most, in perchlorates, where our DFT code's match a calculation with all the electrons."}, "notes": ["A Bader charge is not an oxidation state: in a salt it's usually smaller, and in an alloy it also counts how the atoms share the space.", "Our own script averages the atoms' charges, and gives any maximum of the density on a bond between two like atoms of a non-metal or metalloid to those atoms.", "Electrons between the atoms, as in an electride, count as an atom's unless the density has a maximum there."], "caution": "The crystal's structure or ground state is in some doubt; see the notes after the results.", "values": {"mean_charges_e": {"Ba": 0.95, "Mg": 0.16, "Zn": -2.22}, "mean_basin_volumes_Å3": {"Ba": 35.8, "Mg": 27.4, "Zn": 48.7}}, "structure": {"cell": {"a": 12.199, "b": 7.548, "c": 8.073, "beta": 109.68}, "sites": [["Ba", "8f", 0.1678, 0.0806, 0.1425], ["Mg", "8f", 0.0813, 0.3826, 0.4531], ["Zn", "4e", 0, 0.6948, 0.25]], "relaxed_in": "r²SCAN", "starting_structure": "a calculated one from the Alexandria database"}, "ground_state": {"method": "r²SCAN", "program": "our DFT code", "energy_above_hull_meV_per_atom": 49, "magnetic_order": "ferromagnetic", "kind_of_order_is_decided_in_this_method": false}, "notes_on_the_results": {"notes": ["The remaining notes are on the crystal's structure and ground state.", "The magnetic order is undecided, since a rougher run with opposed spins, which are slight within the atomic spheres, ended near or below parallel spins and wasn't followed up. DFT often gives a metal weak moments that the real one lacks, so this one's may not be real."]}, "run_times": {"this_property": ["Our DFT code, r²SCAN single point with Bader charges (10 atoms, 288 k-points, spin-polarised): 71 s on 16 vCPUs (AMD EPYC)."]}}